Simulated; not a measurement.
{"material": "amorphous SiO₂/largely crystalline HfO₂ with an oxide layer of 75% Gd and 25% Dy", "family": "dipole layers between amorphous silica and largely crystalline hafnia", "design": {"dopant": "Dy", "codopant": "Gd", "share": 75}, "added_cations_1e14_per_cm2": {"Dy": 1.81, "Gd": 5.44}, "method": "Learned potentials made this structure. NEP89 quenched the two films, and PET-MAD relaxed them, and then, with every mass set to 25 u, melted the middle of the stack at 5000 K, held it at 3200 K for 4.5 ps, cooled it to 1400 K in 9 ps and then to 100 K, and relaxed it. r²SCAN in VASP at 420 eV (PAW, Γ point, dipole correction) then relaxed it for up to 12 steps, towards 0.12 eV/Å. Atoms tagged 0 stayed where the potentials put them, and those tagged 2 moved as one body. A threshold shift is the vacuum step of a blank, which is the same stack with a layer of HfO₂, less this stack's. The learned potential is poor for open 4f shells, so it melted Y in place of Dy, and only the DFT relaxation tells the two apart. There Dy is trivalent, with its 4f electrons held in the core, so their levels are left out of the gap. The learned potential is poor for open 4f shells, so it melted Y in place of Gd, and only the DFT relaxation tells the two apart. There Gd is trivalent, with its 4f electrons held in the core, so their levels are left out of the gap. Our DFT code has no PAW file of Eu, Gd or Yb with 4f in the core, so VASP calculated these cells. The undoped ones are our DFT code's.", "check_against_measurements": "This method missed its check: for six elements, differences between mean shifts were 0.32 V off, where 0.25 was allowed and predicting no change gives 0.44. That supports a large change's direction, and not its size. The other quantities are unchecked. Measured with Dy alone, in other stacks: about −0.25 V from a 1 nm cap, of which an unknown share reached the interface (Van Elshocht et al., Journal of Vacuum Science and Technology B 27, 209, 2009). Measured with Gd alone, in other stacks: about −0.35 V from a cap of unknown dose, though +0.11 V without the gate's silicon overlayer (Caraveo-Frescas et al., Applied Physics Letters, 2012).", "limits": "There is no silicon channel, gate metal or fixed charge, and the layer was put at the interface by hand. The potentials have no explicit long-range electrostatics. PET-MAD's energies favour large dipoles more than r²SCAN's do, so it probably exaggerates differences between layers. The slab's free faces can set its gap. The melt's height is fixed by an assumed volume for each oxide, which the added thickness mostly repeats.", "note": "This is one small glass. Its step scatters from glass to glass by 0.6 to 1.2 V, depending on the layer, so only the mean of many is a prediction. A state's shares are of its weight inside VASP's PAW spheres, and another division would give other shares.", "caution": "Some of these results are doubtful; see the notes after them.", "zero_of_the_shifts": "The blank only adds HfO₂ to HfO₂, which should shift nothing, yet its vacuum step lies 0.26 ± 0.05 V from that of the stack with no layer, for an unknown cause. So the zero of these shifts is unsure by about that much, and those from the blank were mostly more negative than the measured ones.", "threshold_shift_of_all_cells_V": {"mean": -0.475, "standard_error": 0.069, "cells": 128, "mean_from_the_stack_with_no_layer": -0.21}, "r2SCAN": {"vacuum_step_hafnia_less_silica_eV": 1.07, "slab_gap_eV": 2.023, "highest_filled_state_shares": {"O": 0.95, "Si": 0.0, "Hf": 0.05, "Gd": 0.0, "Dy": 0.0}, "lowest_empty_state_shares": {"O": 0.57, "Si": 0.36, "Hf": 0.0, "Gd": 0.0, "Dy": 0.07}, "threshold_shift_V": -2.077, "largest_force_left_eV_per_angstrom": 0.137, "dopants": {"Dy": {"effective_coordination_number": 4.55, "oxygen_bond_angstrom": 2.205, "share_of_its_oxygens_on_Si": 0.8, "share_of_its_oxygens_on_Hf": 0.3}, "Gd": {"effective_coordination_number": 5.78, "oxygen_bond_angstrom": 2.309, "share_of_its_oxygens_on_Si": 0.5, "share_of_its_oxygens_on_Hf": 0.5}}, "Si_O_Si_bridges": 40, "oxygens_on_one_Si": 15, "O_O_bonds": 0}, "structure_from_the_learned_potentials": {"cell_angstrom": [10.5, 10.5, 29.0], "elements": "O Si O Si O O O O O O Si O Si O O O O Si O Si O O O Si O O Si O O O O Si Si Si O O Si O Si O O O O O O O Si Si Si O Si O Si Si O Si O O O O Si O Si Si O O O O O O Si O O Hf O O Hf Hf Hf Hf O Hf O O Hf O Hf Hf Hf Hf O Hf O O O Hf O O Hf Hf O O O O O O O O O O O Hf Hf O O O O O Hf O Hf Hf O Hf Hf O O O Hf O O O O O O O Hf O O O O O O O Gd Gd Gd O O O O Gd Dy Dy Gd O Gd O O O O O O O", "tags": "01110011101001001010010001100110000011100011000111010000011110111111101121121222211212222111122112211222212212121121222121121112222112111112121111111111111111111111", "positions_angstrom": [[3.092, 1.121, 7.438], [0.653, 9.04, 11.263], [1.714, 1.06, 18.124], [6.121, 9.024, 10.722], [2.183, 6.984, 5.647], [3.866, 6.94, 7.687], [1.681, 2.003, 9.606], [10.431, 8.083, 10.089], [2.365, 1.702, 12.293], [9.058, 6.115, 8.356], [3.254, 9.646, 10.104], [5.565, 9.463, 7.28], [1.804, 0.98, 8.403], [0.543, 5.494, 10.088], [3.583, 2.873, 5.624], [0.832, 9.074, 6.285], [8.758, 1.691, 10.326], [8.568, 6.41, 6.846], [2.159, 9.927, 8.937], [7.041, 9.083, 7.841], [3.903, 4.361, 7.921], [6.903, 8.508, 15.502], [1.005, 6.893, 7.958], [4.42, 4.039, 6.407], [9.868, 6.897, 5.956], [0.234, 8.56, 12.745], [5.367, 1.269, 10.49], [9.535, 0.22, 5.277], [8.294, 2.97, 7.906], [9.966, 1.652, 13.112], [3.913, 0.662, 10.2], [8.001, 0.454, 5.81], [0.483, 0.132, 6.012], [3.167, 1.306, 5.833], [6.786, 10.088, 5.072], [8.024, 4.979, 6.223], [2.346, 5.19, 13.981], [6.4, 8.133, 12.02], [6.721, 3.52, 11.788], [7.524, 7.674, 7.087], [7.779, 2.079, 5.631], [0.487, 0.898, 7.459], [7.088, 8.853, 9.431], [7.754, 2.534, 12.569], [7.997, 10.326, 7.339], [5.934, 3.531, 6.613], [3.774, 6.914, 6.043], [7.738, 2.53, 9.381], [1.239, 1.782, 11.178], [4.742, 0.012, 13.763], [7.532, 3.424, 6.555], [5.338, 2.515, 11.573], [3.947, 5.738, 8.794], [5.308, 9.598, 5.682], [4.627, 8.132, 5.331], [0.841, 7.464, 6.434], [4.285, 0.281, 5.265], [6.297, 1.709, 9.228], [4.592, 8.678, 10.144], [2.317, 8.916, 11.216], [8.822, 1.341, 11.966], [4.343, 5.45, 5.579], [10.426, 6.685, 9.182], [3.748, 10.147, 15.009], [7.27, 3.827, 10.282], [1.331, 5.261, 12.664], [0.37, 3.169, 11.303], [4.108, 5.766, 10.302], [0.482, 0.232, 11.164], [1.712, 0.873, 5.2], [0.212, 4.756, 11.525], [6.108, 0.055, 11.239], [3.668, 3.122, 21.921], [8.715, 8.746, 16.568], [8.315, 2.202, 17.29], [8.869, 8.368, 23.876], [2.519, 7.531, 16.348], [10.166, 3.117, 23.504], [2.254, 8.37, 22.403], [4.918, 3.118, 23.506], [6.389, 10.118, 22.114], [6.203, 1.499, 16.854], [4.374, 7.092, 16.52], [8.918, 6.616, 21.918], [6.449, 10.048, 19.747], [8.868, 1.37, 23.876], [10.165, 6.617, 23.504], [10.167, 10.116, 23.505], [7.503, 1.367, 22.4], [1.46, 6.718, 19.67], [3.342, 3.287, 18.649], [1.41, 2.967, 19.539], [4.679, 2.396, 15.933], [8.918, 10.116, 21.919], [3.62, 8.37, 23.879], [8.064, 3.168, 19.239], [6.91, 10.194, 17.79], [3.619, 4.874, 23.88], [2.253, 4.87, 22.404], [5.691, 8.38, 17.167], [1.816, 6.276, 17.801], [0.81, 4.868, 23.926], [3.619, 1.371, 23.878], [8.869, 4.869, 23.877], [1.14, 6.619, 22.115], [2.197, 8.482, 20.263], [8.919, 3.118, 21.918], [6.062, 8.367, 23.924], [2.542, 1.454, 20.362], [6.391, 3.117, 22.115], [0.173, 1.596, 15.748], [4.917, 10.117, 23.505], [10.196, 1.209, 17.665], [4.742, 0.784, 19.226], [6.061, 1.367, 23.927], [2.718, 8.902, 14.801], [1.14, 3.118, 22.117], [1.14, 10.12, 22.116], [7.504, 4.867, 22.4], [7.256, 1.361, 20.262], [2.252, 1.369, 22.404], [8.172, 6.545, 19.539], [4.856, 8.878, 19.021], [7.503, 8.368, 22.401], [2.999, 10.028, 19.187], [1.8, 4.836, 20.291], [7.062, 1.348, 15.076], [3.668, 10.119, 21.92], [4.916, 6.617, 23.504], [6.389, 6.617, 22.114], [3.669, 6.62, 21.92], [7.367, 4.84, 20.322], [7.427, 7.428, 17.845], [0.811, 8.368, 23.928], [9.155, 9.843, 14.961], [0.876, 3.536, 17.647], [4.624, 2.612, 19.884], [9.971, 2.273, 19.451], [2.384, 9.012, 17.624], [0.811, 1.367, 23.928], [9.949, 7.354, 15.987], [6.061, 4.866, 23.926], [10.092, 6.873, 19.237], [9.717, 9.858, 17.851], [7.035, 9.953, 13.864], [8.917, 2.648, 14.887], [10.064, 6.503, 13.869], [2.586, 3.701, 14.53], [6.199, 4.731, 12.636], [8.678, 4.854, 18.278], [9.362, 5.334, 12.134], [2.535, 2.544, 16.55], [0.575, 0.019, 14.141], [5.041, 6.433, 12.187], [4.016, 2.191, 13.65], [9.511, 4.697, 15.07], [10.325, 5.363, 16.998], [8.38, 10.354, 12.243], [7.442, 8.375, 20.287], [2.668, 0.889, 14.986], [4.727, 10.116, 16.331], [1.521, 6.103, 15.06], [6.115, 2.946, 18.509], [3.688, 5.96, 13.627]]}, "structure_after_r2SCAN": {"cell_angstrom": [10.5, 10.5, 29.0], "elements": "O Si O Si O O O O O O Si O Si O O O O Si O Si O O O Si O O Si O O O O Si Si Si O O Si O Si O O O O O O O Si Si Si O Si O Si Si O Si O O O O Si O Si Si O O O O O O Si O O Hf O O Hf Hf Hf Hf O Hf O O Hf O Hf Hf Hf Hf O Hf O O O Hf O O Hf Hf O O O O O O O O O O O Hf Hf O O O O O Hf O Hf Hf O Hf Hf O O O Hf O O O O O O O Hf O O O O O O O Gd Gd Gd O O O O Gd Dy Dy Gd O Gd O O O O O O O", "tags": "01110011101001001010010001100110000011100011000111010000011110111111101121121222211212222111122112211222212212121121222121121112222112111112121111111111111111111111", "positions_angstrom": [[3.092, 1.121, 7.438], [0.515, 9.077, 11.231], [1.074, 0.987, 18.023], [5.982, 9.044, 10.677], [2.183, 6.984, 5.647], [3.866, 6.94, 7.687], [1.582, 2.044, 9.543], [10.359, 8.108, 10.023], [2.241, 1.896, 12.149], [9.058, 6.115, 8.356], [3.133, 9.658, 10.106], [5.565, 9.463, 7.28], [1.804, 0.98, 8.403], [0.503, 5.49, 10.055], [3.583, 2.873, 5.624], [0.832, 9.074, 6.285], [8.559, 1.599, 10.274], [8.568, 6.41, 6.846], [2.078, 9.912, 8.899], [7.041, 9.083, 7.841], [3.903, 4.361, 7.921], [6.381, 8.435, 15.352], [1.005, 6.893, 7.958], [4.42, 4.039, 6.407], [9.868, 6.897, 5.956], [-0.024, 8.577, 12.66], [5.213, 1.315, 10.412], [9.535, 0.22, 5.277], [8.294, 2.97, 7.906], [9.746, 1.632, 13.056], [3.766, 0.687, 10.148], [8.001, 0.454, 5.81], [0.483, 0.132, 6.012], [3.167, 1.306, 5.833], [6.786, 10.088, 5.072], [8.024, 4.979, 6.223], [1.99, 5.133, 13.915], [6.199, 8.16, 11.989], [6.551, 3.54, 11.704], [7.524, 7.674, 7.087], [7.779, 2.079, 5.631], [0.487, 0.898, 7.459], [7.008, 8.849, 9.428], [7.544, 2.501, 12.47], [7.997, 10.326, 7.339], [5.934, 3.531, 6.613], [3.774, 6.914, 6.043], [7.614, 2.511, 9.334], [1.072, 1.822, 11.103], [4.24, -0.131, 13.582], [7.532, 3.424, 6.555], [5.168, 2.573, 11.461], [3.947, 5.738, 8.794], [5.308, 9.598, 5.682], [4.627, 8.132, 5.331], [0.841, 7.464, 6.434], [4.285, 0.281, 5.265], [6.151, 1.723, 9.13], [4.471, 8.713, 10.064], [2.182, 8.946, 11.213], [8.619, 1.29, 11.916], [4.343, 5.45, 5.579], [10.406, 6.696, 9.172], [3.223, 10.047, 14.826], [7.136, 3.822, 10.202], [0.968, 5.172, 12.618], [0.073, 3.125, 11.149], [4.158, 5.805, 10.295], [0.357, 0.259, 11.079], [1.712, 0.873, 5.2], [-0.04, 4.708, 11.399], [5.951, 0.091, 11.168], [2.948, 3.004, 21.743], [8.155, 8.662, 16.481], [7.728, 2.081, 17.147], [8.148, 8.251, 23.697], [1.952, 7.499, 16.281], [9.445, 2.999, 23.326], [1.534, 8.252, 22.225], [4.197, 3.0, 23.327], [5.669, 10.0, 21.935], [5.677, 1.428, 16.747], [3.801, 7.032, 16.415], [8.198, 6.499, 21.74], [5.81, 9.947, 19.611], [8.148, 1.253, 23.697], [9.445, 6.499, 23.325], [9.446, 9.999, 23.326], [6.782, 1.25, 22.222], [0.794, 6.623, 19.582], [2.738, 3.175, 18.587], [0.798, 2.868, 19.418], [4.12, 2.307, 15.953], [8.197, 9.999, 21.74], [2.899, 8.253, 23.701], [7.457, 3.073, 19.156], [6.333, 10.106, 17.661], [2.899, 4.756, 23.702], [1.533, 4.753, 22.226], [5.124, 8.318, 17.014], [1.202, 6.29, 17.712], [0.09, 4.75, 23.748], [2.899, 1.253, 23.7], [8.149, 4.752, 23.698], [0.42, 6.502, 21.937], [1.527, 8.389, 20.094], [8.199, 3.0, 21.739], [5.342, 8.249, 23.746], [1.834, 1.3, 20.223], [5.67, 2.999, 21.937], [-0.317, 1.54, 15.705], [4.196, 9.999, 23.327], [9.59, 1.093, 17.581], [4.11, 0.694, 19.158], [5.341, 1.25, 23.748], [2.162, 8.821, 14.687], [0.42, 3.0, 21.938], [0.42, 10.002, 21.937], [6.783, 4.75, 22.222], [6.595, 1.275, 20.112], [1.532, 1.251, 22.226], [7.518, 6.44, 19.413], [4.263, 8.802, 18.847], [6.782, 8.25, 22.222], [2.368, 9.969, 19.105], [1.13, 4.738, 20.138], [6.383, 1.459, 14.852], [2.948, 10.001, 21.742], [4.196, 6.499, 23.326], [5.669, 6.5, 21.935], [2.949, 6.503, 21.742], [6.672, 4.727, 20.161], [6.875, 7.345, 17.672], [0.091, 8.25, 23.75], [8.563, 9.951, 14.991], [0.264, 3.499, 17.556], [4.068, 2.538, 19.77], [9.349, 2.184, 19.317], [1.835, 9.039, 17.466], [0.091, 1.249, 23.75], [9.483, 7.388, 15.82], [5.341, 4.749, 23.748], [9.433, 6.765, 19.098], [9.132, 9.746, 17.787], [6.577, 9.963, 13.766], [8.428, 2.59, 14.802], [9.678, 6.431, 13.728], [2.227, 3.662, 14.483], [6.078, 4.752, 12.585], [8.044, 4.737, 18.179], [9.07, 5.312, 11.875], [1.928, 2.454, 16.436], [0.059, -0.094, 14.166], [4.869, 6.432, 12.282], [3.789, 2.174, 13.68], [9.022, 4.665, 14.928], [9.714, 5.342, 16.941], [8.18, 10.31, 12.248], [6.755, 8.244, 20.121], [2.185, 0.823, 14.8], [4.219, 10.027, 16.14], [1.115, 6.051, 14.949], [5.529, 2.837, 18.377], [3.346, 5.851, 13.494]]}, "notes_on_the_results": {"known_limit": "Where our DFT code holds a lanthanide's 4f shell in the core, it uses pslibrary's PAW files with an added f projector. That projector was set by agreement with VASP, so a repeat in VASP isn't wholly independent. "}, "run_times": ["melt and quench of 2 cells with the learned potential PET-MAD, 64 runs (164 atoms): 1,963 to 4,196 s each on 4 vCPUs (AMD EPYC, Intel Xeon).", "r²SCAN relaxation in VASP, 128 runs (164 atoms): 984 to 3,728 s each on 16 vCPUs (AMD EPYC, Intel Xeon).", "HSE06 single point in VASP, 4 runs (164 atoms): 1,331 to 1,927 s each on 16 vCPUs (AMD EPYC, Intel Xeon)."]}